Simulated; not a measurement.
{"formula": "PdCrO4", "space_group": "I4_1md", "property": "band gap", "method": {"name": "HSE06, without phonons or spin–orbit coupling", "program": "dft", "known_error": "In our tests on 44 magnetic insulators of 3d metals, HSE06 missed the measured gap, mostly an edge of absorption, by 0.7 eV on average, and was usually too wide."}, "notes": ["The least direct gap is taken within one spin.", "HSE06's band edges were sought on its k-mesh, at points where the ground state's bands lie at or near their edges, and where its own levels pointed to a narrower gap. So a place that symmetry doesn't fix is usually taken from those bands, and is only rough.", "HSE06 can hold up moments and open a false gap in a compound that is really a metal, as many with one d electron or a mixed valence are.", "Coordinates of k are in the reciprocal axes of the conventional cell.", "The remaining notes are on the crystal's structure and ground state.", "Without a U, r²SCAN can turn an insulating oxide or halide with moments into a metal.", "r²SCAN can give a metal moments that are too large, or that the real one lacks, and can choose the wrong order."], "caution": "The crystal's structure or ground state is in some doubt; see the notes after the results.", "values": {"band_gap_eV": 0.68, "gap_type": "indirect", "valence_top_at": "near k = (0.8, 0, 0)", "conduction_bottom_at": "Γ", "least_direct_gap_eV": 1.31, "least_direct_gap_at": "Γ"}, "structure": {"cell": {"a": 6.316, "c": 6.012}, "sites": [["Pd", "4a", 0, 0, 0], ["Cr", "4a", 0, 0, 0.4937], ["O", "8b", 0, 0.3005, 0.5061], ["O", "8b", 0, 0.3096, 0.9893]], "relaxed_in": "r²SCAN", "starting_structure": "a calculated one from the Alexandria database"}, "ground_state": {"method": "r²SCAN", "program": "dft", "energy_above_hull_meV_per_atom": 33, "band_gap_eV": 0.0, "magnetic_order": "ferromagnetic"}, "notes_on_the_results": {"notes": ["Both edges belong to the majority spin.", "The structure was relaxed as a metal's, since r²SCAN leaves it no gap.", "The remaining notes are on the crystal's structure and ground state.", "Another structure of this formula, one built by analogy with a form of NiCrO₄, in space group Cmcm, lies 11 meV per atom below the crystal."]}, "run_times": {"this_property": ["HSE06 single point with band energies, 2 runs (12 atoms, 5×5×5 k-mesh, bands at 5 k-points, spin-polarised): 54 to 64 s each on 16 vCPUs (AMD EPYC).", "PBEsol+U single point, 6 runs (12 atoms, 3×3×3 k-mesh, spin-polarised): 7 to 11 s each on 4 vCPUs (AMD EPYC), summing to 54 s.", "PBEsol+U search for the lowest filling of the orbitals (12 atoms, 3×3×3 k-mesh, spin-polarised, light settings): 21 s on 4 vCPUs (AMD EPYC).", "Together these used 36 vCPU-minutes."]}}